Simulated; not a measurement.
{"material": "amorphous Ta₀.₉La₀.₁O₂.₄ on Si", "family": "amorphous insulators on silicon, germanium and other cubic channels", "design": {"channel": "Si", "host": "Ta", "guest": "La", "share": 0.1, "nitrogen": 0}, "what": "one periodic stack of amorphous Ta₀.₉La₀.₁O₂.₄ and Si(001), with two interfaces", "formula": "La3Ta27O88Si88", "method": "A stack is periodic, with two abrupt interfaces on Si(001), and has no native oxide, interlayer, hydrogen or fixed charge. The insulator has just enough extra anions to take the electrons of the faces' cut bonds. The insulator was melted and quenched between the faces by the learned potential PET-MAD, with every mass set to 25 u, under restraints that keep the channel whole, its back bonds free of anions, the anions apart and the film unpolarised. Then r²SCAN relaxed it for up to about eight steps at one k-point, with the channel's inner planes held, and lined up the two sides by the potentials at their atoms. The insulator's edges are medians over 6 cells of the glass alone, which PET-MAD quenched and r²SCAN relaxed. They are from PBE0 with 1/ε∞ of exact exchange, in one snapshot of PET-MAD's zero-point and 300 K vibrations. The channel's edges are HSE06's at r²SCAN's lattice, with the valence edge raised as spin–orbit coupling raises r²SCAN's. The code is our DFT code, but for the channel's lattice and spin–orbit shift and the glass's ε∞, which are VASP's.", "check_against_measurements": {"summary": "This method failed its check, against internal photoemission from one group on 12 channels and photoemission from seven groups on silicon. Between channels, a change in the insulator's conduction edge over the channel's valence edge was 0.68 eV off (root mean square), where 0.5 was allowed and predicting no change gives 0.70. A change of insulator was 0.69 eV off for electrons, against 0.64, and 0.87 for holes, against 0.92. Without silica, both were about twice as far off as predicting no change. Against internal photoemission, the conduction edges of insulators other than silica lay 0.5 eV too low on silicon, on average, and 0.5 eV too high on germanium. Barriers for holes were 0.7 eV too high on average, and Al₂O₃'s and HfO₂'s on silicon 0.9 to 2.3 eV too high. Nine of the alloy channels weren't compared, SiGe among them. The channel's gap, which the barrier for electrons subtracts, is unchecked, as are the density, the permittivity and the bonds.", "properties": {}}, "caveats": ["The potential feels no long-range field, and it sets where the ions near the interface end up, and so the interface's dipole. Melting eight pairs again in r²SCAN moved their mean barriers by up to 0.7 eV, and the standard errors leave that out.", "A stack has a gap if r²SCAN gives it over 0.3 eV at its one k-point. The others are averaged in, and the mean is unsound if they are the majority.", "By our own rule, a cell is partly crystallised if its cations' strongest Bragg peak is over half a perfect crystal's. Glassy ones have 0.15 to 0.4 of it, and some lie between.", "The hybrid's gaps of these glasses can miss those of real films by about 2 eV either way. Silica's is 9.9 eV against a measured 8.9 (Afanas'ev and Stesmans, 2000)."], "against_photoemission": "This very pair wasn't compared. In the check's Ta₂O₅ on Si, the barrier for holes is 0.53 eV above one group's measured value. This design may miss by another amount.", "this_stack": {"electron_barrier_ev": 1.36, "hole_barrier_ev": 3.096, "r2scan_gap_at_one_k_point_ev": 1.081}, "mean_of_all_stacks": {"electron_barrier_ev": 0.774, "hole_barrier_ev": 3.682, "percent_with_a_gap": 90.0}, "partly_crystallised": false, "strongest_bragg_peak_of_the_cations": 0.256, "mean_atom_of_the_channel_faces": {"bonds_to_insulator_anions": 2.0, "bonds_to_insulator_cations": 0.0, "bonds_along_the_face": 0.0, "share_with_under_four_bonds": 0.0}, "largest_force_left_ev_angstrom": 0.053, "quench_ps": 14.1, "structure_from_learned_potential": {"lattice_angstrom": [[10.88, 0.0, 0.0], [0.0, 10.88, 0.0], [0.0, 0.0, 30.681]], "sites_fractional": [["Si", 0.0272, 0.0208, 0.4487], ["Si", 0.2343, 0.224, 0.4402], ["Si", 0.9748, 0.4787, 0.4379], ["Si", 0.2785, 0.7678, 0.4509], ["Si", 0.4851, 0.9746, 0.4436], ["Si", 0.7695, 0.2773, 0.4457], ["Si", 0.5295, 0.5276, 0.4426], ["Si", 0.7488, 0.7176, 0.4472], ["Si", 0.128, 0.3731, 0.3992], ["Si", 0.3797, 0.118, 0.3983], ["Si", 0.1284, 0.8704, 0.4047], ["Si", 0.3783, 0.6304, 0.4014], ["Si", 0.628, 0.3771, 0.3993], ["Si", 0.877, 0.1247, 0.4042], ["Si", 0.6371, 0.8693, 0.4037], ["Si", 0.8717, 0.6199, 0.3946], ["Si", 0.9988, 0.2478, 0.3557], ["Si", 0.2474, 0.9949, 0.3557], ["Si", 0.0031, 0.7522, 0.3563], ["Si", 0.2531, 0.5029, 0.3563], ["Si", 0.5011, 0.2505, 0.3555], ["Si", 0.7524, 0.0012, 0.3576], ["Si", 0.5049, 0.7527, 0.3561], ["Si", 0.7466, 0.4977, 0.3522], ["Si", 0.125, 0.125, 0.3103], ["Si", 0.375, 0.375, 0.3103], ["Si", 0.125, 0.625, 0.3103], ["Si", 0.375, 0.875, 0.3103], ["Si", 0.625, 0.125, 0.3103], ["Si", 0.875, 0.375, 0.3103], ["Si", 0.625, 0.625, 0.3103], ["Si", 0.875, 0.875, 0.3103], ["Si", 0.0, 0.0, 0.266], ["Si", 0.25, 0.25, 0.266], ["Si", 0.0, 0.5, 0.266], ["Si", 0.25, 0.75, 0.266], ["Si", 0.5, 0.0, 0.266], ["Si", 0.75, 0.25, 0.266], ["Si", 0.5, 0.5, 0.266], ["Si", 0.75, 0.75, 0.266], ["Si", 0.125, 0.375, 0.2216], ["Si", 0.375, 0.125, 0.2216], ["Si", 0.125, 0.875, 0.2216], ["Si", 0.375, 0.625, 0.2216], ["Si", 0.625, 0.375, 0.2216], ["Si", 0.875, 0.125, 0.2216], ["Si", 0.625, 0.875, 0.2216], ["Si", 0.875, 0.625, 0.2216], ["Si", 0.0, 0.25, 0.1773], ["Si", 0.25, 0.0, 0.1773], ["Si", 0.0, 0.75, 0.1773], ["Si", 0.25, 0.5, 0.1773], ["Si", 0.5, 0.25, 0.1773], ["Si", 0.75, 0.0, 0.1773], ["Si", 0.5, 0.75, 0.1773], ["Si", 0.75, 0.5, 0.1773], ["Si", 0.125, 0.125, 0.133], ["Si", 0.375, 0.375, 0.133], ["Si", 0.125, 0.625, 0.133], ["Si", 0.375, 0.875, 0.133], ["Si", 0.625, 0.125, 0.133], ["Si", 0.875, 0.375, 0.133], ["Si", 0.625, 0.625, 0.133], ["Si", 0.875, 0.875, 0.133], ["Si", 0.9933, 0.0078, 0.0892], ["Si", 0.2436, 0.2549, 0.0905], ["Si", 0.9992, 0.501, 0.0882], ["Si", 0.251, 0.7487, 0.0874], ["Si", 0.5023, 0.9989, 0.0878], ["Si", 0.7495, 0.2492, 0.0863], ["Si", 0.4943, 0.503, 0.0896], ["Si", 0.7436, 0.759, 0.091], ["Si", 0.1251, 0.3767, 0.043], ["Si", 0.372, 0.1306, 0.0495], ["Si", 0.1211, 0.8818, 0.0483], ["Si", 0.3726, 0.6205, 0.0414], ["Si", 0.6166, 0.3774, 0.0463], ["Si", 0.873, 0.1244, 0.0388], ["Si", 0.6281, 0.8773, 0.0413], ["Si", 0.868, 0.634, 0.0502], ["Si", 0.0212, 0.2358, 0.9979], ["Si", 0.2316, 0.0247, 0.0074], ["Si", 0.9811, 0.7696, 0.0075], ["Si", 0.2698, 0.4714, 0.996], ["Si", 0.4757, 0.2648, 0.0038], ["Si", 0.7762, 0.9714, 0.9929], ["Si", 0.5217, 0.7278, 0.0006], ["Si", 0.7273, 0.5258, 0.0083], ["O", 0.6313, 0.7808, 0.6518], ["O", 0.5744, 0.0271, 0.6744], ["Ta", 0.2147, 0.8402, 0.6739], ["O", 0.7742, 0.228, 0.7868], ["Ta", 0.6728, 0.6256, 0.8712], ["O", 0.0736, 0.567, 0.563], ["O", 0.482, 0.3998, 0.8189], ["Ta", 0.3795, 0.3567, 0.686], ["O", 0.8768, 0.3782, 0.4588], ["O", 0.0195, 0.8115, 0.7751], ["O", 0.5348, 0.1699, 0.9694], ["O", 0.4602, 0.6126, 0.6173], ["O", 0.502, 0.6177, 0.8844], ["O", 0.9181, 0.2457, 0.6865], ["Ta", 0.8144, 0.3973, 0.8029], ["O", 0.2303, 0.7654, 0.6216], ["O", 0.0595, 0.9193, 0.6711], ["O", 0.9924, 0.9806, 0.4976], ["O", 0.9751, 0.5139, 0.9108], ["La", 0.1137, 0.6067, 0.768], ["Ta", 0.678, 0.9422, 0.6322], ["O", 0.244, 0.9704, 0.8801], ["O", 0.5174, 0.2443, 0.552], ["O", 0.0312, 0.0667, 0.7336], ["Ta", 0.9926, 0.0816, 0.6636], ["O", 0.6007, 0.0277, 0.5855], ["Ta", 0.0991, 0.6256, 0.9166], ["O", 0.7443, 0.9996, 0.9409], ["O", 0.2884, 0.0425, 0.7524], ["Ta", 0.0692, 0.3608, 0.6779], ["O", 0.2758, 0.9813, 0.9576], ["O", 0.5069, 0.9836, 0.9058], ["O", 0.7971, 0.8771, 0.5921], ["O", 0.2723, 0.2466, 0.8081], ["Ta", 0.8234, 0.4421, 0.6041], ["O", 0.3987, 0.1918, 0.695], ["O", 0.3804, 0.8781, 0.4598], ["Ta", 0.3671, 0.3111, 0.8543], ["O", 0.2251, 0.224, 0.8935], ["O", 0.3469, 0.9477, 0.6793], ["Ta", 0.4079, 0.3485, 0.5237], ["O", 0.6672, 0.8922, 0.8162], ["O", 0.7427, 0.2972, 0.6064], ["O", 0.6331, 0.6253, 0.4594], ["Ta", 0.6145, 0.1323, 0.9127], ["O", 0.8301, 0.7373, 0.4906], ["La", 0.6998, 0.2322, 0.6842], ["O", 0.5733, 0.6643, 0.8048], ["O", 0.8246, 0.5345, 0.5517], ["Ta", 0.5153, 0.5191, 0.771], ["O", 0.3188, 0.4581, 0.8788], ["O", 0.9616, 0.4375, 0.7822], ["O", 0.8056, 0.0433, 0.6582], ["Ta", 0.8799, 0.8931, 0.8985], ["O", 0.9973, 0.0305, 0.9134], ["O", 0.8896, 0.9413, 0.8417], ["O", 0.5911, 0.1469, 0.7431], ["O", 0.8021, 0.9954, 0.7611], ["O", 0.216, 0.7253, 0.7172], ["O", 0.2024, 0.5161, 0.9521], ["Ta", 0.4526, 0.0288, 0.7233], ["O", 0.405, 0.8122, 0.8495], ["O", 0.8561, 0.343, 0.8602], ["O", 0.3418, 0.6091, 0.7982], ["Ta", 0.8516, 0.3789, 0.9209], ["O", 0.1493, 0.2907, 0.7311], ["O", 0.8213, 0.4477, 0.9793], ["O", 0.774, 0.5575, 0.8279], ["O", 0.6282, 0.6259, 0.9872], ["Ta", 0.9214, 0.9491, 0.555], ["O", 0.9781, 0.4082, 0.6241], ["Ta", 0.3347, 0.6255, 0.8588], ["O", 0.5321, 0.4079, 0.6652], ["O", 0.3814, 0.4302, 0.7404], ["O", 0.788, 0.0492, 0.5319], ["O", 0.9995, 0.792, 0.5527], ["O", 0.7458, 0.7699, 0.8941], ["O", 0.1525, 0.6156, 0.8543], ["O", 0.2472, 0.7099, 0.4971], ["Ta", 0.5176, 0.8406, 0.7999], ["O", 0.9823, 0.2816, 0.9499], ["La", 0.2723, 0.6368, 0.5672], ["O", 0.134, 0.13, 0.9836], ["Ta", 0.9559, 0.6362, 0.5289], ["O", 0.7171, 0.5024, 0.9084], ["O", 0.6794, 0.1119, 0.8554], ["Ta", 0.6316, 0.1159, 0.5309], ["O", 0.2991, 0.2704, 0.4861], ["O", 0.5385, 0.032, 0.4902], ["O", 0.4926, 0.0237, 0.7948], ["O", 0.4847, 0.2309, 0.8877], ["Ta", 0.6764, 0.0796, 0.794], ["Ta", 0.5774, 0.6126, 0.6577], ["O", 0.4939, 0.8571, 0.7395], ["O", 0.1211, 0.1823, 0.653], ["Ta", 0.9637, 0.9657, 0.7828], ["O", 0.1319, 0.127, 0.4568], ["O", 0.8844, 0.8648, 0.9812], ["O", 0.3746, 0.3652, 0.9849], ["O", 0.0427, 0.5067, 0.7045], ["O", 0.2367, 0.405, 0.6567], ["O", 0.0229, 0.5648, 0.4777], ["O", 0.065, 0.6967, 0.9738], ["O", 0.524, 0.6123, 0.716], ["O", 0.7376, 0.5376, 0.6447], ["O", 0.6667, 0.4417, 0.7619], ["O", 0.6946, 0.2395, 0.4899], ["Ta", 0.376, 0.8767, 0.9111], ["Ta", 0.1615, 0.0813, 0.9146], ["O", 0.4775, 0.4734, 0.49], ["O", 0.2726, 0.7246, 0.9107], ["O", 0.4597, 0.7977, 0.9596], ["O", 0.9992, 0.7759, 0.8996], ["O", 0.735, 0.2485, 0.9296], ["Ta", 0.1716, 0.1548, 0.7679], ["O", 0.321, 0.4209, 0.5651], ["O", 0.9883, 0.0445, 0.5983], ["O", 0.0752, 0.0786, 0.8133]]}, "structure_after_r2scan": {"lattice_angstrom": [[10.88, 0.0, 0.0], [0.0, 10.88, 0.0], [0.0, 0.0, 30.681]], "sites_fractional": [["Si", 0.0276, 0.0196, 0.4457], ["Si", 0.2346, 0.2228, 0.4376], ["Si", 0.9754, 0.476, 0.435], ["Si", 0.2792, 0.7659, 0.448], ["Si", 0.485, 0.9731, 0.4418], ["Si", 0.771, 0.275, 0.4438], ["Si", 0.5312, 0.5258, 0.4409], ["Si", 0.7488, 0.717, 0.4447], ["Si", 0.1297, 0.3725, 0.3976], ["Si", 0.3809, 0.1171, 0.3973], ["Si", 0.1283, 0.8686, 0.4035], ["Si", 0.3795, 0.6279, 0.4003], ["Si", 0.6281, 0.3747, 0.3987], ["Si", 0.8766, 0.1227, 0.4029], ["Si", 0.6377, 0.869, 0.4028], ["Si", 0.8721, 0.6188, 0.3931], ["Si", 0.9985, 0.2474, 0.3549], ["Si", 0.2472, 0.9943, 0.355], ["Si", 0.003, 0.7516, 0.3552], ["Si", 0.2535, 0.5028, 0.3552], ["Si", 0.5009, 0.2499, 0.3547], ["Si", 0.7518, 0.0006, 0.3565], ["Si", 0.505, 0.7521, 0.3555], ["Si", 0.7458, 0.4966, 0.3516], ["Si", 0.125, 0.125, 0.3103], ["Si", 0.375, 0.375, 0.3103], ["Si", 0.125, 0.625, 0.3103], ["Si", 0.375, 0.875, 0.3103], ["Si", 0.625, 0.125, 0.3103], ["Si", 0.875, 0.375, 0.3103], ["Si", 0.625, 0.625, 0.3103], ["Si", 0.875, 0.875, 0.3103], ["Si", 0.0, 0.0, 0.266], ["Si", 0.25, 0.25, 0.266], ["Si", 0.0, 0.5, 0.266], ["Si", 0.25, 0.75, 0.266], ["Si", 0.5, 0.0, 0.266], ["Si", 0.75, 0.25, 0.266], ["Si", 0.5, 0.5, 0.266], ["Si", 0.75, 0.75, 0.266], ["Si", 0.125, 0.375, 0.2216], ["Si", 0.375, 0.125, 0.2216], ["Si", 0.125, 0.875, 0.2216], ["Si", 0.375, 0.625, 0.2216], ["Si", 0.625, 0.375, 0.2216], ["Si", 0.875, 0.125, 0.2216], ["Si", 0.625, 0.875, 0.2216], ["Si", 0.875, 0.625, 0.2216], ["Si", 0.0, 0.25, 0.1773], ["Si", 0.25, 0.0, 0.1773], ["Si", 0.0, 0.75, 0.1773], ["Si", 0.25, 0.5, 0.1773], ["Si", 0.5, 0.25, 0.1773], ["Si", 0.75, 0.0, 0.1773], ["Si", 0.5, 0.75, 0.1773], ["Si", 0.75, 0.5, 0.1773], ["Si", 0.125, 0.125, 0.133], ["Si", 0.375, 0.375, 0.133], ["Si", 0.125, 0.625, 0.133], ["Si", 0.375, 0.875, 0.133], ["Si", 0.625, 0.125, 0.133], ["Si", 0.875, 0.375, 0.133], ["Si", 0.625, 0.625, 0.133], ["Si", 0.875, 0.875, 0.133], ["Si", 0.9943, 0.0067, 0.0888], ["Si", 0.2441, 0.2541, 0.09], ["Si", 0.9993, 0.5013, 0.0878], ["Si", 0.2512, 0.7483, 0.0872], ["Si", 0.5029, 0.9987, 0.0875], ["Si", 0.7494, 0.249, 0.0861], ["Si", 0.4947, 0.5022, 0.0891], ["Si", 0.7449, 0.7582, 0.0903], ["Si", 0.1248, 0.3765, 0.0421], ["Si", 0.3737, 0.1307, 0.0484], ["Si", 0.1214, 0.8808, 0.0472], ["Si", 0.3724, 0.6206, 0.0406], ["Si", 0.6173, 0.377, 0.0453], ["Si", 0.8729, 0.123, 0.0379], ["Si", 0.628, 0.8767, 0.0401], ["Si", 0.8688, 0.6335, 0.0487], ["Si", 0.0215, 0.2342, 0.9972], ["Si", 0.2325, 0.0244, 0.0068], ["Si", 0.9811, 0.77, 0.0058], ["Si", 0.2708, 0.4708, 0.9955], ["Si", 0.4753, 0.2663, 0.0024], ["Si", 0.7768, 0.9701, 0.9917], ["Si", 0.5223, 0.7264, 0.9996], ["Si", 0.7262, 0.5267, 0.0071], ["O", 0.6361, 0.7695, 0.6485], ["O", 0.5765, 0.0171, 0.6718], ["Ta", 0.215, 0.8362, 0.6713], ["O", 0.7718, 0.2291, 0.7861], ["Ta", 0.6736, 0.6265, 0.869], ["O", 0.0713, 0.5635, 0.5604], ["O", 0.4753, 0.3979, 0.8151], ["Ta", 0.3735, 0.3515, 0.6826], ["O", 0.8782, 0.3762, 0.4563], ["O", 0.0216, 0.8106, 0.7713], ["O", 0.5326, 0.1746, 0.9661], ["O", 0.459, 0.6118, 0.6137], ["O", 0.5027, 0.6138, 0.8805], ["O", 0.9146, 0.2405, 0.682], ["Ta", 0.8134, 0.3989, 0.8008], ["O", 0.2323, 0.7693, 0.618], ["O", 0.0597, 0.914, 0.6689], ["O", 0.9955, 0.9792, 0.4949], ["O", 0.9789, 0.512, 0.9091], ["La", 0.1111, 0.6052, 0.7647], ["Ta", 0.6806, 0.9309, 0.6287], ["O", 0.2433, 0.9694, 0.8798], ["O", 0.514, 0.2382, 0.5489], ["O", 0.0314, 0.0659, 0.7309], ["Ta", 0.9922, 0.0763, 0.6611], ["O", 0.6023, 0.0188, 0.5831], ["Ta", 0.1017, 0.6245, 0.9154], ["O", 0.7428, 0.0007, 0.9398], ["O", 0.291, 0.0508, 0.7488], ["Ta", 0.0652, 0.357, 0.673], ["O", 0.277, 0.9795, 0.9568], ["O", 0.5059, 0.9833, 0.9038], ["O", 0.7984, 0.8686, 0.5883], ["O", 0.266, 0.2514, 0.8059], ["Ta", 0.821, 0.4316, 0.5974], ["O", 0.4062, 0.1876, 0.6897], ["O", 0.38, 0.8768, 0.4574], ["Ta", 0.3632, 0.31, 0.8526], ["O", 0.2252, 0.2233, 0.8917], ["O", 0.3459, 0.9449, 0.6773], ["Ta", 0.4065, 0.3461, 0.5214], ["O", 0.6679, 0.8904, 0.8123], ["O", 0.7415, 0.285, 0.597], ["O", 0.6334, 0.6252, 0.4572], ["Ta", 0.6141, 0.1317, 0.9108], ["O", 0.8304, 0.7386, 0.4882], ["La", 0.6919, 0.2217, 0.6771], ["O", 0.5713, 0.664, 0.8007], ["O", 0.8239, 0.5284, 0.5462], ["Ta", 0.5118, 0.5173, 0.7683], ["O", 0.3178, 0.4584, 0.8768], ["O", 0.9593, 0.4363, 0.7781], ["O", 0.8058, 0.0351, 0.6544], ["Ta", 0.8813, 0.8917, 0.8975], ["O", 0.9979, 0.03, 0.9114], ["O", 0.891, 0.9371, 0.84], ["O", 0.5957, 0.143, 0.7393], ["O", 0.8048, 0.9973, 0.7592], ["O", 0.2156, 0.7154, 0.7126], ["O", 0.2049, 0.5165, 0.9511], ["Ta", 0.455, 0.0252, 0.7203], ["O", 0.4052, 0.8115, 0.8481], ["O", 0.8577, 0.3472, 0.858], ["O", 0.3403, 0.6096, 0.7951], ["Ta", 0.8534, 0.3789, 0.9194], ["O", 0.1525, 0.2879, 0.7258], ["O", 0.8171, 0.4495, 0.9761], ["O", 0.7732, 0.5606, 0.8247], ["O", 0.628, 0.6251, 0.9845], ["Ta", 0.9231, 0.9445, 0.5517], ["O", 0.9747, 0.4003, 0.6191], ["Ta", 0.3342, 0.6253, 0.8561], ["O", 0.5248, 0.4033, 0.6606], ["O", 0.3798, 0.4273, 0.7363], ["O", 0.7874, 0.04, 0.5286], ["O", 0.0027, 0.7885, 0.5489], ["O", 0.7455, 0.7715, 0.8918], ["O", 0.1527, 0.6167, 0.8519], ["O", 0.2463, 0.7068, 0.4941], ["Ta", 0.5164, 0.8397, 0.7977], ["O", 0.9821, 0.2795, 0.9488], ["La", 0.2706, 0.6349, 0.5643], ["O", 0.1347, 0.1289, 0.9825], ["Ta", 0.9559, 0.633, 0.5253], ["O", 0.7199, 0.5032, 0.905], ["O", 0.6792, 0.1063, 0.8535], ["Ta", 0.6333, 0.1137, 0.5292], ["O", 0.2968, 0.2705, 0.4835], ["O", 0.5399, 0.0305, 0.4882], ["O", 0.4931, 0.0232, 0.7913], ["O", 0.4868, 0.2294, 0.8832], ["Ta", 0.6779, 0.0787, 0.7918], ["Ta", 0.5762, 0.603, 0.654], ["O", 0.4884, 0.8529, 0.7374], ["O", 0.1195, 0.1768, 0.6491], ["Ta", 0.9653, 0.9639, 0.7813], ["O", 0.1304, 0.1272, 0.4533], ["O", 0.885, 0.8642, 0.978], ["O", 0.3752, 0.3658, 0.9825], ["O", 0.0384, 0.5011, 0.7003], ["O", 0.232, 0.4, 0.6519], ["O", 0.0249, 0.5634, 0.4744], ["O", 0.0641, 0.6979, 0.9714], ["O", 0.5231, 0.6061, 0.7122], ["O", 0.7327, 0.5225, 0.6387], ["O", 0.6642, 0.4412, 0.7604], ["O", 0.6988, 0.2362, 0.4884], ["Ta", 0.3758, 0.8763, 0.9103], ["Ta", 0.1615, 0.0816, 0.9142], ["O", 0.4793, 0.47, 0.4879], ["O", 0.2738, 0.7226, 0.9083], ["O", 0.4612, 0.7939, 0.9574], ["O", 0.9992, 0.774, 0.8974], ["O", 0.7351, 0.2492, 0.9257], ["Ta", 0.1704, 0.1567, 0.7652], ["O", 0.321, 0.4221, 0.5623], ["O", 0.9874, 0.0398, 0.5957], ["O", 0.0766, 0.0765, 0.8105]]}, "definitions": "The barrier for holes is the channel's valence edge less the insulator's, and that for electrons is the insulator's conduction edge less the channel's. By our own rule, the glass's valence edge passes over one filled level for every 20 anions, which in oxides usually puts it 0.2 to 0.7 eV under the highest, and with nitrogen can put it further. Its conduction edge passes over up to as many empty levels that are spread over fewer than ten atoms.", "run_times": ["r²SCAN and HSE06 on the channel's crystal in our DFT code (8 atoms): 26 s on 16 vCPUs (Intel Xeon).", "melt, quench and vibrations of the glass with PET-MAD, 6 runs (102 atoms): 1,970 to 2,643 s each on 4 vCPUs (AMD EPYC).", "r²SCAN relaxation of the glass in our DFT code, 6 runs (102 atoms): 142 to 890 s each on 16 vCPUs (AMD EPYC, Intel Xeon).", "levels of the glass in our DFT code, once with HSE06 and twice with dielectric-dependent PBE0, 6 runs (102 atoms): 246 to 553 s each on 16 vCPUs (AMD EPYC).", "melt and quench of the insulator on the channel with PET-MAD, 10 runs (206 atoms): 891 to 1,404 s each on 16 vCPUs (AMD EPYC).", "r²SCAN relaxation of the stack in our DFT code, 10 runs (206 atoms): 92 to 307 s each on 16 vCPUs (AMD EPYC, Intel Xeon)."]}